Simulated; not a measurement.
{"material": "amorphous SiO₂/largely crystalline HfO₂ with an oxide layer of 50% Ca and 50% Sn", "family": "dipole layers between amorphous silica and largely crystalline hafnia", "design": {"dopant": "Sn", "codopant": "Ca", "share": 50}, "added_cations_1e14_per_cm2": {"Ca": 3.63, "Sn": 3.63}, "method": "Learned potentials made this structure. NEP89 quenched the two films, and PET-MAD relaxed them, and then, with every mass set to 25 u, melted the middle of the stack at 5000 K, held it at 3200 K for 4.5 ps, cooled it to 1400 K in 9 ps and then to 100 K, and relaxed it. r²SCAN at 500 eV (PAW, Γ point, dipole correction) then relaxed it for up to 12 steps, towards 0.12 eV/Å. Atoms tagged 0 stayed where the potentials put them, and those tagged 2 moved as one body. The undoped stacks' and crystalline oxides' values were calculated beforehand in the DFT code, with the same PAW files. A threshold shift is the vacuum step of a blank, which is the same stack with a layer of HfO₂, less this stack's.", "check_against_measurements": "This method missed its check: for six elements, differences between mean shifts were 0.32 V off, where 0.25 was allowed and predicting no change gives 0.44. That supports a large change's direction, and not its size. The other quantities are unchecked. No measured shift was compared for Ca. No measured shift was compared for Sn.", "limits": "There is no silicon channel, gate metal or fixed charge, and the layer was put at the interface by hand. The potentials have no explicit long-range electrostatics. PET-MAD's energies favour large dipoles more than r²SCAN's do, so it probably exaggerates differences between layers. The slab's free faces can set its gap. The melt's height is fixed by an assumed volume for each oxide, which the added thickness mostly repeats.", "note": "This is one small glass. Its step scatters from glass to glass by 0.6 to 1.2 V, depending on the layer, so only the mean of many is a prediction. A state's shares are as the DFT code divides it among the atoms, and another division would give other shares.", "zero_of_the_shifts": "The blank only adds HfO₂ to HfO₂, which should shift nothing, yet its vacuum step lies 0.26 ± 0.05 V from that of the stack with no layer, for an unknown cause. So the zero of these shifts is unsure by about that much, and those from the blank were mostly more negative than the measured ones.", "threshold_shift_of_all_cells_V": {"mean": -0.522, "standard_error": 0.074, "cells": 123, "mean_from_the_stack_with_no_layer": -0.273}, "r2SCAN": {"vacuum_step_hafnia_less_silica_eV": -2.09, "slab_gap_eV": 3.257, "highest_filled_state_shares": {"O": 0.94, "Si": 0.04, "Hf": 0.0, "Sn": 0.0, "Ca": 0.02}, "lowest_empty_state_shares": {"O": 0.59, "Si": 0.02, "Hf": 0.18, "Sn": 0.18, "Ca": 0.04}, "threshold_shift_V": 0.506, "largest_force_left_eV_per_angstrom": 0.065, "dopants": {"Ca": {"effective_coordination_number": 4.88, "oxygen_bond_angstrom": 2.357, "share_of_its_oxygens_on_Si": 0.4, "share_of_its_oxygens_on_Hf": 0.6}, "Sn": {"effective_coordination_number": 5.13, "oxygen_bond_angstrom": 2.031, "share_of_its_oxygens_on_Si": 0.38, "share_of_its_oxygens_on_Hf": 0.44}}, "Si_O_Si_bridges": 41, "oxygens_on_one_Si": 14, "O_O_bonds": 0}, "structure_from_the_learned_potentials": {"cell_angstrom": [10.5, 10.5, 29.0], "elements": "O O Si O O O O Si O O O Si O O O Si O Si Si O O O O O O O Si O Si Si O O O Si O O Si O Si O Si O O O O Si O O Si O Si O O O O Si O O Si O O Si Si O O Si Si O Si Si O O O Hf O Hf O Hf Hf Hf Hf Hf O O O O O Hf O O O O O O O Hf O Hf O Hf O Hf O O Hf O Hf O Hf O O O Hf O O O O Hf O O O O O Hf O Hf Hf O O O Hf O Hf O O O O Hf O Hf O O O O O Sn O O O O O O Ca Ca Ca O Sn O Ca Sn O O Sn O", "tags": "01110110011110011111010011011001010100000110011000001100011110110000110111122212122222121112121122212221112212111122212212121121121111112222212111111111111111111111", "positions_angstrom": [[8.967, 6.445, 8.268], [5.561, 3.201, 14.391], [0.437, 3.319, 18.77], [4.981, 6.864, 9.726], [9.405, 0.626, 8.154], [7.822, 7.55, 13.312], [8.813, 4.773, 10.204], [9.169, 3.607, 6.399], [5.308, 5.463, 5.441], [6.976, 4.5, 12.201], [7.21, 0.322, 9.518], [7.016, 7.946, 11.932], [9.032, 9.622, 18.129], [7.286, 8.563, 8.032], [1.901, 3.538, 7.681], [9.656, 1.503, 12.08], [1.306, 9.329, 12.139], [2.07, 4.32, 9.08], [8.82, 10.484, 9.492], [2.743, 9.613, 9.805], [4.008, 9.13, 7.521], [3.65, 4.683, 9.157], [6.119, 5.39, 7.873], [0.86, 5.498, 8.942], [3.954, 9.712, 12.12], [5.574, 7.223, 12.152], [3.455, 10.267, 8.516], [8.415, 5.794, 15.167], [2.639, 9.083, 11.357], [6.698, 5.622, 6.321], [3.082, 10.198, 5.359], [8.726, 2.806, 11.781], [2.336, 0.606, 7.693], [5.337, 10.438, 12.434], [7.866, 4.524, 5.974], [1.814, 2.405, 18.736], [9.377, 0.523, 6.528], [7.292, 7.122, 5.966], [1.704, 3.716, 6.079], [3.676, 7.601, 5.226], [1.979, 0.696, 6.098], [9.246, 1.069, 13.564], [2.979, 7.472, 11.326], [3.804, 6.419, 7.405], [4.608, 0.813, 9.039], [1.744, 3.105, 11.99], [6.708, 2.861, 9.936], [8.884, 2.026, 6.075], [8.414, 7.812, 8.943], [9.402, 3.874, 7.985], [4.685, 5.792, 8.596], [0.396, 0.261, 5.95], [1.813, 3.43, 10.393], [5.532, 1.22, 11.462], [2.661, 4.949, 5.516], [9.754, 5.168, 8.889], [0.123, 4.007, 5.717], [6.655, 9.523, 12.138], [7.708, 3.777, 10.924], [4.229, 5.137, 11.633], [7.713, 7.581, 10.495], [7.172, 8.71, 6.398], [7.349, 6.963, 14.785], [3.126, 2.764, 12.785], [8.358, 9.813, 6.029], [4.127, 9.036, 5.904], [3.829, 6.07, 5.822], [2.122, 2.226, 5.522], [4.357, 6.679, 11.215], [5.981, 1.323, 9.91], [5.762, 9.239, 5.732], [9.442, 8.971, 9.318], [3.906, 6.953, 19.979], [7.516, 3.114, 18.574], [7.44, 9.687, 20.113], [3.902, 9.44, 22.24], [0.401, 5.559, 23.72], [2.15, 1.604, 23.343], [4.051, 8.404, 18.534], [7.398, 4.196, 22.25], [5.457, 5.548, 19.54], [2.151, 6.856, 23.348], [9.141, 5.607, 21.768], [7.403, 8.004, 23.774], [9.138, 0.356, 21.757], [0.4, 8.002, 23.77], [4.005, 9.772, 20.132], [0.4, 4.193, 22.245], [1.16, 6.215, 15.615], [3.38, 5.141, 17.859], [6.838, 1.373, 17.791], [5.653, 8.326, 21.959], [7.501, 6.96, 19.617], [2.149, 5.606, 21.764], [2.406, 10.014, 18.22], [0.437, 8.58, 18.182], [7.398, 2.751, 23.772], [7.4, 9.442, 22.24], [9.147, 3.08, 21.956], [9.159, 5.882, 19.607], [9.15, 8.326, 21.956], [0.399, 9.441, 22.241], [7.395, 0.309, 23.714], [0.317, 4.236, 20.136], [7.442, 8.205, 18.06], [0.44, 10.041, 19.924], [9.146, 1.606, 23.342], [5.649, 3.08, 21.958], [2.474, 0.712, 19.76], [5.652, 5.608, 21.766], [4.181, 1.709, 19.288], [2.852, 3.3, 15.824], [9.99, 5.466, 16.394], [4.022, 8.794, 16.387], [3.902, 0.306, 23.713], [2.152, 3.077, 21.953], [0.401, 2.75, 23.765], [9.03, 0.438, 19.658], [5.648, 0.357, 21.754], [3.901, 8.001, 23.77], [4.131, 1.257, 16.512], [2.151, 8.327, 21.956], [7.323, 4.473, 20.128], [5.652, 6.855, 23.353], [5.678, 3.904, 18.136], [3.74, 3.189, 17.772], [5.648, 1.602, 23.343], [5.82, 9.532, 18.19], [3.822, 4.377, 20.137], [0.392, 0.309, 23.713], [5.888, 0.56, 19.569], [0.822, 9.328, 16.31], [2.238, 5.864, 19.481], [2.227, 7.478, 18.13], [0.401, 6.95, 19.768], [9.692, 2.245, 18.709], [7.397, 5.56, 23.73], [9.149, 6.857, 23.352], [3.897, 2.749, 23.772], [3.9, 4.193, 22.247], [2.147, 0.354, 21.76], [8.734, 4.644, 17.981], [3.9, 5.559, 23.722], [3.466, 5.405, 14.229], [5.53, 6.993, 18.008], [5.194, 4.835, 13.318], [9.43, 0.475, 10.876], [2.324, 0.662, 14.552], [0.745, 1.826, 12.087], [5.258, 0.461, 13.983], [9.427, 7.149, 17.721], [10.314, 3.848, 15.25], [8.403, 3.45, 14.023], [3.912, 6.527, 16.032], [6.036, 10.43, 16.062], [7.27, 8.132, 15.973], [2.66, 10.211, 16.217], [1.046, 4.347, 12.77], [0.417, 10.04, 13.922], [3.903, 2.003, 14.49], [5.906, 6.216, 14.684], [7.46, 1.789, 20.14], [1.706, 4.554, 14.622], [0.8, 4.565, 17.815]]}, "structure_after_r2SCAN": {"cell_angstrom": [10.5, 10.5, 29.0], "elements": "O O Si O O O O Si O O O Si O O O Si O Si Si O O O O O O O Si O Si Si O O O Si O O Si O Si O Si O O O O Si O O Si O Si O O O O Si O O Si O O Si Si O O Si Si O Si Si O O O Hf O Hf O Hf Hf Hf Hf Hf O O O O O Hf O O O O O O O Hf O Hf O Hf O Hf O O Hf O Hf O Hf O O O Hf O O O O Hf O O O O O Hf O Hf Hf O O O Hf O Hf O O O O Hf O Hf O O O O O Sn O O O O O O Ca Ca Ca O Sn O Ca Sn O O Sn O", "tags": "01110110011110011111010011011001010100000110011000001100011110110000110111122212122222121112121122212221112212111122212212121121121111112222212111111111111111111111", "positions_angstrom": [[8.967, 6.445, 8.268], [5.741, 3.078, 14.268], [0.912, 3.127, 18.581], [5.03, 6.868, 9.713], [9.405, 0.626, 8.154], [7.996, 7.455, 13.224], [8.858, 4.757, 10.207], [9.169, 3.607, 6.399], [5.308, 5.463, 5.441], [7.164, 4.418, 12.192], [7.228, 0.29, 9.499], [7.12, 7.869, 11.907], [9.528, 9.44, 17.953], [7.286, 8.563, 8.032], [1.901, 3.538, 7.681], [9.742, 1.391, 12.026], [1.432, 9.246, 12.156], [2.066, 4.325, 9.067], [8.835, 10.444, 9.47], [2.774, 9.557, 9.796], [4.008, 9.13, 7.521], [3.637, 4.708, 9.169], [6.119, 5.39, 7.873], [0.86, 5.498, 8.942], [4.097, 9.59, 12.025], [5.679, 7.15, 12.163], [3.455, 10.267, 8.516], [8.731, 5.662, 14.996], [2.736, 8.981, 11.33], [6.698, 5.622, 6.321], [3.082, 10.198, 5.359], [8.848, 2.7, 11.657], [2.336, 0.606, 7.693], [5.46, 10.334, 12.351], [7.866, 4.524, 5.974], [2.297, 2.233, 18.567], [9.377, 0.523, 6.528], [7.292, 7.122, 5.966], [1.704, 3.716, 6.079], [3.676, 7.601, 5.226], [1.979, 0.696, 6.098], [9.364, 1.024, 13.537], [3.066, 7.364, 11.338], [3.804, 6.419, 7.405], [4.608, 0.813, 9.039], [1.806, 3.006, 11.911], [6.744, 2.831, 9.912], [8.884, 2.026, 6.075], [8.414, 7.812, 8.943], [9.402, 3.874, 7.985], [4.685, 5.792, 8.596], [0.396, 0.261, 5.95], [1.84, 3.363, 10.333], [5.61, 1.161, 11.441], [2.661, 4.949, 5.516], [9.754, 5.168, 8.889], [0.123, 4.007, 5.717], [6.795, 9.449, 12.088], [7.801, 3.696, 10.872], [4.45, 5.035, 11.553], [7.758, 7.519, 10.462], [7.172, 8.71, 6.398], [7.622, 6.815, 14.693], [3.175, 2.682, 12.749], [8.358, 9.813, 6.029], [4.127, 9.036, 5.904], [3.829, 6.07, 5.822], [2.122, 2.226, 5.522], [4.464, 6.602, 11.209], [6.004, 1.298, 9.876], [5.762, 9.239, 5.732], [9.47, 8.945, 9.272], [4.398, 6.765, 19.809], [7.961, 2.909, 18.387], [7.938, 9.464, 19.91], [4.417, 9.225, 22.057], [0.916, 5.344, 23.537], [2.664, 1.388, 23.161], [4.533, 8.213, 18.36], [7.913, 3.981, 22.067], [5.978, 5.376, 19.371], [2.666, 6.641, 23.165], [9.656, 5.391, 21.586], [7.918, 7.789, 23.592], [9.653, 0.14, 21.574], [0.915, 7.787, 23.588], [4.486, 9.578, 19.953], [0.915, 3.978, 22.063], [1.482, 6.052, 15.486], [3.76, 4.901, 17.697], [7.249, 1.19, 17.594], [6.168, 8.111, 21.777], [7.96, 6.724, 19.465], [2.664, 5.39, 21.582], [2.856, 9.82, 18.051], [0.899, 8.36, 18.035], [7.913, 2.536, 23.59], [7.915, 9.227, 22.058], [9.662, 2.865, 21.774], [9.635, 5.652, 19.417], [9.664, 8.111, 21.774], [0.914, 9.226, 22.059], [7.91, 0.094, 23.532], [0.819, 4.009, 19.97], [7.908, 8.029, 17.942], [0.933, 9.828, 19.762], [9.661, 1.39, 23.16], [6.163, 2.864, 21.776], [2.959, 0.516, 19.579], [6.166, 5.393, 21.584], [4.664, 1.512, 19.128], [3.15, 3.16, 15.706], [10.312, 5.297, 16.222], [4.463, 8.638, 16.211], [4.417, 0.091, 23.53], [2.667, 2.861, 21.771], [0.915, 2.534, 23.583], [9.531, 0.243, 19.478], [6.162, 0.141, 21.572], [4.416, 7.786, 23.588], [4.477, 1.116, 16.379], [2.665, 8.111, 21.773], [7.848, 4.24, 19.964], [6.167, 6.64, 23.17], [6.137, 3.736, 17.989], [4.213, 2.969, 17.605], [6.163, 1.387, 23.16], [6.275, 9.352, 18.012], [4.343, 4.197, 19.969], [0.907, 0.093, 23.53], [6.364, 0.36, 19.386], [1.25, 9.089, 16.168], [2.732, 5.664, 19.32], [2.716, 7.275, 17.956], [0.877, 6.739, 19.596], [10.168, 2.052, 18.531], [7.912, 5.344, 23.548], [9.664, 6.641, 23.17], [4.412, 2.533, 23.59], [4.415, 3.978, 22.064], [2.662, 0.138, 21.578], [9.098, 4.46, 17.772], [4.415, 5.343, 23.539], [3.688, 5.319, 14.085], [6.0, 6.81, 17.856], [5.421, 4.752, 13.244], [9.455, 0.327, 10.882], [2.557, 0.542, 14.492], [0.831, 1.71, 12.007], [5.405, 0.316, 13.905], [9.848, 6.955, 17.598], [10.604, 3.649, 15.154], [8.694, 3.428, 13.883], [4.064, 6.378, 15.92], [6.407, 10.249, 15.88], [7.669, 7.987, 15.864], [3.06, 10.008, 16.047], [1.132, 4.257, 12.7], [0.587, 9.998, 13.93], [4.12, 1.884, 14.368], [6.181, 6.064, 14.653], [7.945, 1.562, 19.947], [1.99, 4.37, 14.483], [1.141, 4.411, 17.65]]}, "run_times": ["melt and quench of 2 cells with the learned potential PET-MAD, 64 runs (164 atoms): 2,916 to 5,098 s each on 4 vCPUs (AMD EPYC, Intel Xeon).", "r²SCAN relaxation, 128 runs (164 atoms): 119 to 1,020 s each on 16 vCPUs (AMD EPYC, Intel Xeon).", "HSE06 single point, 2 runs (164 atoms): 821 to 843 s each on 16 vCPUs (Intel Xeon)."]}